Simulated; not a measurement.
{"formula": "Ra2AcIrO6", "space_group": "C2/m", "property": "magnetic ground state among collinear orders", "method": {"name": "r²SCAN", "program": "dft", "known_error": "On oxides and halides that come out as metals without a U in our tests, it told rightly whether a magnet has a net moment or is an antiferromagnet in 25 of 44, and gave moments to 32 of 38 that have no magnetic order."}, "notes": ["The moments are spins alone, and a site's is that within a sphere whose radius is about 0.4 of its atom's shortest bond. That holds only a third to three quarters of a 4d or 5d ion's spin.", "A label such as O1 counts that element's sites, in the structure's order.", "The values with spin–orbit coupling rest on a further run, with no atom moved and the spins started along c. All the others leave it out.", "Nearly all the compounds of Ra from which the hull is built are copies of like elements' compounds, so a missing competing phase is likelier than usual.", "Without a U, r²SCAN can turn an insulating oxide or halide with moments into a metal.", "The magnetic orders were compared without spin–orbit coupling, which is strong on Ir, and can change which is lowest.", "r²SCAN can give a metal moments that are too large, or that the real one lacks, and can choose the wrong order."], "caution": "Some of these results are doubtful; see the notes after them.", "values": {"magnetic_order": "ferromagnetic", "kind_of_order_is_decided_in_this_method": true, "net_moment_μB_per_formula_unit": 2.0, "magnetisation_T": 0.14, "site_moments_μB": {"Ir": 0.88, "O1": 0.11, "O2": 0.11}, "spin_polarisation_at_fermi_level_percent": -100, "whole_band_gap_of_the_insulating_spin_eV": 3.49, "with_spin_orbit": {"sizes_of_spin_moments_μB": {"Ir": 0.79}, "net_spin_moment_μB_per_formula_unit": 1.78}, "without_it_on_the_same_k_points": {"sizes_of_spin_moments_μB": {"Ir": 0.88}, "net_spin_moment_μB_per_formula_unit": 2.0}, "list_of_orders": [{"order": "parallel spins", "energy_meV_per_magnetic_atom": 0}, {"order": "spins opposed in 1/4 of the Ir–Ir pairs at 6.20 Å", "energy_meV_per_magnetic_atom": 12.0}, {"order": "spins opposed in 2/3 of the Ir–Ir pairs at 6.20 Å", "energy_meV_per_magnetic_atom": 46}, {"order": "spins opposed in half of the Ir–Ir pairs at 6.20 Å", "energy_meV_per_magnetic_atom": 48}]}, "structure": {"cell": {"a": 10.75, "b": 6.191, "c": 6.217, "beta": 125.32}, "sites": [["Ra", "4i", 0.2492, 0, 0.7493], ["Ac", "2a", 0, 0, 0], ["Ir", "2d", 0, 0.5, 0.5], ["O", "4i", 0.2757, 0, 0.2581], ["O", "8j", 0.0087, 0.2756, 0.2847]], "relaxed_in": "r²SCAN", "starting_structure": "a guess, made by putting other elements into another crystal's structure, with its cell estimated from like compounds, by learned potentials and a fit to DFT's volumes"}, "ground_state": {"method": "r²SCAN", "program": "dft", "energy_above_hull_meV_per_atom": 0}, "notes_on_the_results": {"notes": ["By their coarse meshes of k-points, the list's energies can be several meV off.", "The polarisation is averaged over about 0.1 eV, and is negative since it favours the minority spin.", "This is the lowest state found from eight collinear starts. The list's distances and energies, per Ir, are from rougher runs with fewer k-points, on the structure relaxed from parallel spins. The list leaves out further states, from +55 up.", "It is a half-metal, with its gap in the majority spin.", "Spin–orbit coupling takes the ground state's density of states at the Fermi level from 0.36 to 0.13 per eV per atom.", "By the formula's charges, its Ir has four 5d electrons, and in an octahedron spin–orbit coupling usually leaves such an ion with no moment (J = 0). So the real crystal may well have no moments on Ir, and no order of them. In our tests K₂OsBr₆ and Ba₂YIrO₆ kept their moments even with the coupling, though both are really non-magnetic (Warzanowski et al., doi:10.1103/PhysRevB.108.125120, 2023; and Hammerath et al., arXiv:1707.06027, 2017)."]}}